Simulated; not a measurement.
{"formula": "BaTb2O4", "space_group": "Pnma", "property": "effective masses", "method": {"name": "r²SCAN without spin–orbit coupling or phonons, as the bare bands' conductivity masses, averaged over each edge's carriers at 300 K", "program": "Our DFT code and BoltzTraP2 26.3.1"}, "notes": ["A carrier's mass is the harmonic mean over directions.", "The distance to the next band is the least at one k-point, among the states within 0.1 eV of the edge.", "Real 4f levels, which are left out, can lie within the gap, and then take the place of a band edge.", "The remaining notes are on the crystal's structure and ground state.", "Tb is calculated as trivalent, with its 4f electrons held in the core, so their moment and levels are left out. Its PAW file is pslibrary's, regenerated with an added f projector that was set by agreement with VASP.", "Tb's filled 4f level can really lie above the anions' bands, and narrow the gap greatly.", "The gap in r²SCAN is usually too narrow, unless a real 4f level lies inside it."], "caution": "Some of these results are doubtful; see the notes after them.", "values": {"electron_mass_mₑ": 0.66, "electron_masses_by_direction_mₑ": {"along b": 0.4, "along c": 0.86, "along a": 1.1}, "electron_density_of_states_mass_mₑ": 0.71, "effective_density_of_conduction_states_at_300_K_per_cm3": 1.5e+19, "conduction_bottom_at": "Γ", "distance_to_the_next_conduction_band_eV": 0.42, "hole_mass_mₑ": 3.2, "hole_masses_by_direction_mₑ": {"along c": 2.6, "along b": 2.8, "along a": 5.4}, "hole_density_of_states_mass_mₑ": 3.2, "effective_density_of_valence_states_at_300_K_per_cm3": 1.4e+20, "valence_top_at": "Γ", "distance_to_the_next_valence_band_eV": 0.0}, "structure": {"cell": {"a": 10.44, "b": 3.476, "c": 12.169}, "sites": [["Ba", "4c", 0.2473, 0.25, 0.1487], ["Tb", "4c", 0.0749, 0.25, 0.3889], ["Tb", "4c", 0.0775, 0.25, 0.8904], ["O", "4c", 0.0706, 0.25, 0.5747], ["O", "4c", 0.29, 0.25, 0.8391], ["O", "4c", 0.3831, 0.25, 0.5183], ["O", "4c", 0.482, 0.25, 0.2827]], "relaxed_in": "r²SCAN", "starting_structure": "a calculated one from the Materials Project"}, "ground_state": {"method": "r²SCAN", "program": "our DFT code", "energy_above_hull_meV_per_atom": 0, "magnetic_order_without_4f_moments": "none"}, "notes_on_the_results": {"notes": ["The remaining notes are on the crystal's structure and ground state.", "Learned potentials relaxed some other structures of this formula and put them higher, and DFT didn't calculate them, so one may still be lower."], "on_the_method": {"known_error": "We have no test on bands as narrow as its holes', whose masses depend strongly on the functional, and whose real carriers often hop as small polarons."}}, "run_times": {"this_property": ["Our DFT code, r²SCAN single point with band energies, 6 runs (28 atoms, 24 k-points): from 17 s (bands at 34 k-points) to 69 s (bands at 320 k-points) on 16 vCPUs (AMD EPYC), summing to 4.0 min.", "BoltzTraP2, band interpolation and Boltzmann transport (28 atoms, 12 bands, 428 irreducible k-points): 11 s on 4 vCPUs (AMD EPYC).", "Together these used 64 vCPU-minutes."]}}